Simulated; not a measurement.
{"formula": "CaZn2Cl6", "space_group": "C2/m", "property": "band gap", "method": {"name": "HSE06, without phonons or spin–orbit coupling, but for the values that name the coupling", "program": "dft"}, "notes": ["Coordinates of k are in the reciprocal axes of the conventional cell."], "values": {"band_gap_eV": 5.58, "gap_type": "indirect", "valence_top_at": "zone-boundary point k = (1, 0, 0)", "conduction_bottom_at": "Γ", "least_direct_gap_eV": 5.65, "least_direct_gap_at": "Γ", "band_gap_with_spin_orbit_eV": 5.58}, "structure": {"cell": {"a": 12.382, "b": 3.82, "c": 9.94, "beta": 93.44}, "sites": [["Ca", "2a", 0, 0, 0], ["Zn", "4i", 0.2793, 0, 0.2859], ["Cl", "4i", 0.101, 0, 0.2466], ["Cl", "4i", 0.1586, 0, 0.6085], ["Cl", "4i", 0.3606, 0, 0.0785]], "relaxed_in": "r²SCAN+rVV10", "starting_structure": "a calculated one from the Alexandria database"}, "ground_state": {"method": "r²SCAN+rVV10", "program": "dft", "energy_above_hull_meV_per_atom": 44, "band_gap_eV": 4.63, "magnetic_order": "none"}, "notes_on_the_results": {"notes": ["Spin–orbit coupling doesn't change the gap in r²SCAN on this structure, and so is taken not to change HSE06's."], "on_the_method": {"known_error": "In our tests on ten ionic halides to which it gave 4 to 6 eV, HSE06 was 1.1 to 2.6 eV narrower than the measured band gap."}}, "run_times": {"this_property": ["HSE06 single point with band energies (9 atoms, 24 k-points, bands at 3 k-points): 13 s on 16 vCPUs (Intel Xeon).", "r²SCAN single point, 2 runs (9 atoms): 7 s (40 k-points) and 10 s (160 k-points) on 4 vCPUs.", "r²SCAN single point with band energies (9 atoms, 40 k-points, bands at 102 k-points): 10 s on 16 vCPUs (Intel Xeon).", "r²SCAN single point with band energies (9 atoms, 40 k-points, bands at 10 k-points): 4 s on 4 vCPUs (AMD EPYC).", "r²SCAN+SOC single point with band energies (9 atoms, 40 k-points, with a search for the band edges over many further k-points): 8 s on 16 vCPUs (AMD EPYC).", "Together these used 9.7 vCPU-minutes.", "Of these, the runs added for a study of the band edges with spin–orbit coupling (methods run: r²SCAN, r²SCAN+SOC) used 6.2 vCPU-minutes.", "A calculation may also rest on runs that weren't added for it."]}}